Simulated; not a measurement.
{"formula": "Ba2ZrTiO6", "space_group": "Fm-3m", "property": "surface energy and band edges", "of": {"face": "(2 1 0)", "termination": "half a plane of Ba2O2, with ZrTiO4 at 0.93 Å beneath it as cut"}, "method": {"name": "r²SCAN on a slab, with HSE06 for the band edges that are marked so", "program": "dft", "known_error": "In our tests on ten faces, ionisation energies were on average 0.4 eV off in HSE06 and 0.8 in r²SCAN, and up to 1.1 and 1.7 too low (MgO), and seven faces' affinities 0.3 and 0.4 eV off on average, and up to 0.9 and 1.2; the surface energy is untested."}, "notes": ["The cut leaves half of one plane on each side, and a face that ends in a whole plane can have very different values.", "The cut breaks 26.7 Ba–O (2.90 Å), 5.3 Ti–O (1.99 Å) and 2.7 Zr–O (2.11 Å) bonds per nm², for the two new faces together.", "The slab is bare and stoichiometric. A learned potential (PET-OMat) chose its cut and starting positions, from which r²SCAN relaxed it, with its middle held. A reconstruction may have been missed.", "The remaining notes are on the crystal's structure and ground state.", "The gap in r²SCAN is typically 20 to 30% too narrow, by our tests."], "caution": "Some of these results are doubtful; see the notes after them.", "values": {"surface_energy_J_per_m2": 1.3, "ionisation_energy_eV": 5.19, "electron_affinity_eV": 2.38, "ionisation_energy_hse06_eV": 5.88, "electron_affinity_hse06_eV": 2.01, "gap_at_face_eV": 2.81, "tensile_surface_stress_averaged_over_directions_N_per_m": -0.1, "outer_atoms_move_out_from_slab_middle_A": {"Ba": -0.13, "O": -0.02}}, "structure": {"cell": {"a": 8.191}, "sites": [["Ba", "8c", 0.25, 0.25, 0.25], ["Zr", "4a", 0, 0, 0], ["Ti", "4b", 0.5, 0.5, 0.5], ["O", "24e", 0.2573, 0, 0]], "relaxed_in": "r²SCAN", "starting_structure": "a calculated one from the Open Quantum Materials Database", "slab": {"atoms": 90, "thickness_A": 16.5, "surface_cell": {"a": 8.19, "b": 10.03, "gamma": 114.1}}}, "ground_state": {"method": "r²SCAN", "program": "dft", "energy_above_hull_meV_per_atom": 1, "magnetic_order": "none"}, "notes_on_the_results": {"notes": ["Relaxing moves O atoms by up to 1.1 Å, so the values are of a face that has rearranged, and may no longer end as it was cut.", "Another cut of this face gives 1.29 J/m²."]}, "run_times": {"this_property": ["The learned potential PET-OMat, first guess at the structure, which DFT may not use (10 atoms): 8 s on 4 vCPUs (AMD EPYC).", "The learned potential PET-OMat, screening and relaxations of candidate slabs, 3 runs (at most 128 atoms): from 42 s (1 face) to 5.2 min (8 faces) on 16 vCPUs (AMD EPYC), summing to 8.0 min.", "r²SCAN single point, 7 runs: from 9 s (10 atoms, 96 k-points) to 41 s (50 atoms, 16 k-points, cell with vacuum) on 4 vCPUs (AMD EPYC), summing to 2.5 min.", "r²SCAN single point, 9 runs (cell with vacuum): from 18 s (60 atoms, 4 k-points) to 58 s (120 atoms, 4 k-points) on 16 vCPUs (AMD EPYC), summing to 4.1 min.", "r²SCAN relaxation in a fixed cell, 8 runs (cell with vacuum): from 14 s (30 atoms, 9 k-points, 5 steps) to 2.1 min (120 atoms, 4 k-points, 11 steps) on 16 vCPUs (AMD EPYC), summing to 7.7 min.", "r²SCAN single point with band energies, 4 runs (cell with vacuum): from 31 s (50 atoms, 16 k-points, bands at 17 k-points) to 2.4 min (120 atoms, 4 k-points, bands at 14 k-points) on 16 vCPUs (AMD EPYC), summing to 5.2 min.", "r²SCAN single point with band energies (10 atoms, 4×4×4 k-mesh, bands at 1 k-point): 5 s on 4 vCPUs (AMD EPYC).", "HSE06 single point (10 atoms, 4×4×4 k-mesh): 9 s on 16 vCPUs (AMD EPYC).", "HSE06 single point, 3 runs (cell with vacuum): from 2.1 min (30 atoms, 9 k-points) to 78 min (60 atoms, 4 k-points) on 16 vCPUs, summing to 1.9 h.", "HSE06 single point (80 atoms, 4 k-points, cell with vacuum): 32 min on 32 vCPUs (AMD EPYC).", "Together these used 54 vCPU-hours.", "These runs were for 4 cuts of its faces together."]}}